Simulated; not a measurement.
{"formula": "Au2HfAl", "space_group": "P6_3/mmc", "property": "optical response and colour of a metal", "method": {"name": "r²SCAN", "program": "dft", "known_error": "In our tests on 21 metals, its reflectance near 633 nm missed the measured one by 4 percentage points in the median, but by 19 to 28 in copper, TiN and AuAl₂, and in an earlier test by 38 in VN."}, "notes": ["The spectrum is that of independent particles, without local fields or spin–orbit coupling. The free electrons' damping isn't calculated, but taken as 0.1 eV. The transitions between bands are smeared by 0.1 eV, and their lifetimes, which would smooth peaks and dips, are left out.", "A reflectance is a flat surface's at normal incidence, and the colour is that of its mirror reflection in daylight. They and ε are means over polarisations. The film is free-standing and has that mean ε, and the sunlight is AM1.5G. The sphere is far smaller than the wavelength, and a value for a range is a mean over photon energy. The dip is the lowest clear local minimum from 390 to 750 nm, and its place is only rough.", "r²SCAN puts the filled d bands of Au too high, so any transitions from them begin too low, in a true metal by some tenths of an eV.", "The lowest plasmon is taken as the first energy at which ε₁ rises through zero with an ε₂ under 2, or under 5 if that zero is sharp. The strongest peak of energy loss can lie far higher. Over 8 eV ε₁ often grazes zero, so the plasmon can be many eV wide, and another zero could have counted. Its energy hasn't been tested against measurement."], "structure": {"cell": {"a": 4.414, "c": 8.628}, "sites": [["Au", "4f", "1/3", "2/3", 0.5893], ["Hf", "2c", "1/3", "2/3", 0.25], ["Al", "2a", 0, 0, 0]], "relaxed_in": "r²SCAN", "starting_structure": "a calculated one from the Alexandria database"}, "values": {"unscreened_plasma_energy_of_free_electrons_eV": 3.74, "least_unscreened_plasma_energy_over_polarisations_eV": 3.33, "polarisation_of_plasmon_and_onset": "across c", "lowest_plasmon_eV": 13.31, "interband_onset_eV": null, "reflectance_percent": {"450 nm": 42, "550 nm": 48, "633 nm": 48, "650 nm": 49}, "permittivity_at_633_nm": {"ε1": 3.7, "ε2": 18}, "dip_in_reflectance": {"wavelength_nm": 450, "reflectance_percent": 42}, "interband_ε2": {"0.5 eV": 21, "0.75 eV": 13, "1 eV": 18, "1.25 eV": 25, "1.5 eV": 30, "2 eV": 17, "3 eV": 18, "5 eV": 10}, "colour_CIELAB": {"L*": 75, "a*": -1, "b*": 4, "C*": 4}, "sunlight_absorbed_by_an_opaque_piece_percent": 49, "daylight_through_a_10_nm_film_percent": 26, "width_of_hyperbolic_range_eV": 0.0, "absorption_of_a_small_sphere_in_water_um2_per_um3": {"400 to 700 nm": 13, "700 to 1350 nm": 4.4}, "mean_interband_ε2_from_800_to_2500_nm": 20}, "ground_state": {"method": "r²SCAN", "program": "dft", "energy_above_hull_meV_per_atom": 54, "magnetic_order": "none"}, "notes_on_the_results": {"notes": ["The free electrons' plasma energy is 3.74 eV (3.9 across c and 3.3 along c). The plasmon is given for light polarised across c, where the crystal conducts best. That polarisation's ε₁ first rises through zero at 0.72 eV, but with an ε₂ of 14 that is too damped to count as a plasmon. The lowest zero that is sharp, or has little loss, is the plasmon at 13.31 eV.", "Up to 8 eV, the mean ε₂ of the transitions between bands has local peaks of 30 at 1.5 eV, 18 at 3.1 eV and 11 at 4.9 eV. For light polarised across c, the ε₂ of the transitions between bands is already over 1 at 0.3 eV, the lowest energy that is looked at, so no onset is given. A clear window, in which it stays under 1 just above the plasmon, is looked for only where the plasmon lies under 5 eV.", "At 633 nm, depending on the polarisation, it reflects 44% across c and 54% along c, a contrast of 10 points.", "Between 0.5 and 5 eV, a small sphere of it in water absorbs with its most prominent peak at 3.85 eV, where its cross-section for each volume is 45 μm² per μm³ and ε is −3.8 + 6.6i for the polarisation that absorbs most. The sphere's plasmon needs ε₁ near −3.5 and a small ε₂.", "From 3.77 eV to 4.68 eV, ε₁ is negative for one polarisation and positive for another, and that is the widest of several such stretches. But to count as hyperbolic it has to be larger in size than ε₂ in both, and no such range is 0.05 eV wide. Within that stretch it comes nearest at 3.94 eV, where ε is 2.7 + 8.4i across c and −2.1 + 6.5i along c."]}, "run_times": {"this_property": ["r²SCAN single point with independent-particle optics (8 atoms, 500 k-points, 121 bands, k·p interpolation between the k-points): 81 s on 4 vCPUs (Intel Xeon)."]}}